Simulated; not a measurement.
{"formula": "B2SeS2", "space_group": "I4_1md", "property": "electronic permittivity and Born charges", "method": {"name": "HSE06 perturbation theory, with the ions held, on the structure from r²SCAN", "program": "dft", "known_error": "In our tests of HSE06 on 19 crystals without moments, the electronic permittivity was typically 2% from the measured one, and at worst 35% too low."}, "notes": ["The indices and the reflectance, at normal incidence, hold well below the gap and above the vibrations, and the polarisability is by Clausius and Mossotti's relation. A single permittivity is a mean over directions, and the single index and the reflectance follow from the mean electronic permittivity. The principal indices are listed lowest first, and the birefringence is their spread.", "Tensors have x along a and y in the plane of a and b, and a Born tensor is that of the atom at its site's listed position, with a row for each direction of the field.", "The structure's stability wasn't tested in HSE06.", "The remaining notes are on the crystal's structure and ground state.", "The gap in r²SCAN is typically 20 to 30% too narrow, by our tests."], "structure": {"cell": {"a": 6.008, "c": 8.811}, "sites": [["B", "8b", 0, 0.2235, 0], ["Se", "4a", 0, 0, 0.6168], ["S", "8b", 0, 0.2641, 0.2163]], "relaxed_in": "r²SCAN", "starting_structure": "a calculated one from the Alexandria database"}, "values": {"electronic_permittivity": 5.93, "refractive_index": 2.44, "principal_refractive_indices": [2.377, 2.465, 2.465], "birefringence": 0.088, "reflectance_below_the_gap": 0.175, "electronic_polarisability_Å3_per_formula_unit": 11.8, "electronic_permittivity_tensor": [[6.08, 0, 0], [0, 6.08, 0], [0, 0, 5.65]], "born_charges_e": [{"site": "B", "mean": 1.35, "tensor": [[0.66, 0, 0], [0, 2.25, 0.13], [0, 0.45, 1.15]]}, {"site": "Se", "mean": -0.92, "tensor": [[-1.7, 0, 0], [0, -0.45, 0], [0, 0, -0.63]]}, {"site": "S", "mean": -0.89, "tensor": [[-1.07, 0, 0], [0, -0.76, -0.3], [0, -0.48, -0.83]]}]}, "ground_state": {"method": "r²SCAN", "program": "dft", "energy_above_hull_meV_per_atom": 59, "magnetic_order": "none"}, "run_times": {"this_property": ["HSE06 single point (10 atoms, 3×3×3 k-mesh): 9 s on 16 vCPUs (AMD EPYC).", "HSE06 DFPT permittivity and Born charges with their ground state (10 atoms, 3×3×3 k-mesh, 4×4×4 k-mesh for the field's response in a reduced basis, 288-point k-mesh for the sum of the electric susceptibility, 2×2×2 k-mesh for the exact exchange in that response): 6.1 min on 16 vCPUs (AMD EPYC).", "Together these used 1.7 vCPU-hours."]}}